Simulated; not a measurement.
{"material": "amorphous Si oxynitride with 66% N", "nominal_atomic_percent": {"N": 39.64, "O": 20.42, "Si": 39.94}, "how_its_cells_were_made": "The learned potential PET-MAD-S 1.6 cooled 6 melts of about 99 atoms (starting temperature 3800 to 4400 K) at 83 to 98 K/ps, with its pressure corrected to DFT's, to 45% of their starting temperature, and then to 300 K in a few ps. VASP, in r²SCAN+rVV10 without spin, then relaxed each glass's atoms and volume at 0 K. Springs kept the hot anions from pairing. So fast a quench leaves more disorder than a real glass has, and the composition may really crystallise or unmix.", "cell": "Number 4 of 6. One cell's values scatter about the glass's.", "atoms_in_the_cell": {"N": 40, "O": 20, "Si": 40}, "structure": {"method": "A learned potential's quench, last relaxed in r²SCAN+rVV10 by our DFT code.", "cubic_cell_side_angstrom": 10.522, "positions_angstrom": {"N": [[4.45, 0.99, 5.62], [0.13, 4.71, 8.66], [1.15, 7.73, 10.29], [8.09, 8.93, 10.45], [2.89, 5.66, 9.69], [3.32, 5.37, 4.06], [0.72, 9.91, 1.38], [6.77, 10.31, 6.51], [5.65, 10.06, 9.56], [3.95, 4.16, 1.38], [2.85, 7.84, 5.09], [6.97, 3.05, 1.86], [2.03, 2.21, 2.17], [9.64, 7.82, 2.15], [1.4, 7.24, 2.79], [0.59, 3.86, 3.94], [1.31, 1.62, 10.12], [0.06, 7.73, 5.34], [2.68, 0.74, 7.89], [1.64, 7.59, 7.8], [7.33, 1.35, 0.25], [6.72, 8.19, 2.29], [9.93, 1.89, 1.58], [5.49, 6.27, 0.5], [5.27, 6.66, 5.78], [5.4, 3.6, 5.1], [8.1, 3.77, 4.03], [4.36, 9.11, 7.05], [0.13, 1.93, 7.62], [2.53, 2.83, 4.96], [9.41, 7.81, 8.14], [8.31, 0.53, 8.51], [5.99, 5.51, 3.31], [4.54, 1.81, 0.47], [5.25, 9.28, 4.43], [8.15, 6.05, 9.71], [6.54, 7.69, 8.25], [0.38, 9.97, 9.02], [7.73, 2.49, 6.35], [4.27, 7.55, 2.63]], "O": [[7.71, 5.53, 1.6], [6.2, 2.3, 8.17], [8.53, 3.69, 8.35], [6.68, 1.27, 4.2], [8.71, 10.19, 2.43], [4.86, 10.12, 1.75], [1.12, 4.09, 0.45], [6.81, 5.12, 7.2], [4.38, 2.09, 3.17], [7.95, 7.44, 6.0], [6.31, 3.98, 10.05], [9.72, 9.88, 6.56], [9.0, 3.74, 0.25], [3.99, 7.96, 9.37], [2.98, 10.09, 10.47], [2.34, 3.4, 8.5], [9.73, 4.31, 6.13], [9.48, 5.88, 3.91], [1.59, 5.55, 5.97], [0.38, 0.93, 3.8]], "Si": [[1.38, 10.47, 10.38], [2.02, 4.49, 4.79], [2.93, 7.01, 3.54], [5.93, 0.15, 5.16], [9.9, 0.33, 7.9], [7.01, 2.74, 4.85], [4.46, 8.21, 5.57], [7.06, 3.56, 7.52], [3.76, 0.18, 6.9], [7.2, 4.47, 2.75], [6.07, 2.54, 0.45], [4.09, 5.3, 0.31], [7.39, 10.46, 9.83], [1.71, 1.9, 8.46], [8.41, 2.41, 1.07], [9.19, 4.73, 9.53], [8.25, 8.74, 1.71], [10.2, 0.38, 2.38], [6.91, 5.39, 0.16], [10.35, 7.2, 3.64], [10.02, 3.52, 7.49], [3.67, 2.59, 1.8], [1.34, 2.3, 3.75], [9.33, 8.26, 6.44], [4.16, 2.41, 4.75], [1.57, 7.22, 6.1], [0.9, 2.55, 0.93], [2.54, 7.28, 9.26], [0.69, 8.16, 1.44], [7.2, 1.12, 7.33], [0.38, 8.29, 8.81], [6.67, 6.73, 6.78], [4.97, 5.26, 4.65], [1.63, 4.49, 9.47], [5.25, 8.98, 2.78], [9.61, 4.4, 4.51], [8.03, 7.69, 9.18], [5.76, 6.75, 2.17], [5.18, 8.73, 8.54], [4.48, 0.1, 0.24]]}}, "density": {"method": "The volume that VASP's r²SCAN+rVV10 gave after the learned potential's quench.", "known_error": "It was 4% from the measured density (root mean square) in 45 oxide glasses and dense films.", "g_per_cm3": 2.86}, "thermal_conductivity": {"method": "Calculated by the harmonic theory of Allen and Feldman, in r²SCAN+rVV10 without spin, by our plane-wave PAW DFT code. That relaxed the cell's atoms again at its volume, to 0.003 eV/Å, and found its force constants by perturbation theory, at 500 eV and Γ. They were interpolated to 4×4×4 wavevectors, with the long-ranged forces of the Born charges. A mode's diffusivity sums its couplings to the others by the heat flux, and we gave that sum's delta function a Gaussian's standard deviation of 1.8 meV, which is four spacings of the lower half of the modes. The modes have Bose–Einstein statistics, and the structure is frozen at every temperature. Anharmonicity, the long free paths of sound waves, any electrons' heat and a film's interfaces are left out.", "known_error": "It usually reads low, and it failed its check on films. For about 55 bulk oxide glasses at room temperature, it gave a median 0.8 of the measured value, and 0.65 to 1.1 for eight in ten. About a quarter of those were measured as diffusivities, which we multiplied by our own heat capacities. For 19 oxide and nitride films the median was 0.8 too, but that range was 0.5 to 1.6, and it predicted the changes between one laboratory's films no better than assuming none. In–Zn and In–Ga–Zn oxides read 0.45 to 0.75, and no oxide of Hf or Zr could be checked. Other temperatures are nearly unchecked, and the cold values can be much lower still, as Si₃N₄'s was at 100 K.", "cautions": ["Some of these results are doubtful; see the notes after them."], "at_300_k_w_per_m_k": 1.26, "along_x_y_and_z_at_300_k_w_per_m_k": [1.32, 1.31, 1.15], "by_temperature_w_per_m_k": {"100 K": 0.456, "150 K": 0.74, "200 K": 0.962, "250 K": 1.13, "300 K": 1.26, "400 K": 1.44, "500 K": 1.55, "600 K": 1.62}, "notes_on_the_results": {"cautions": ["In this cell, halving or doubling the Gaussian changes the value at 100 K by 14%."]}}, "dielectric_response": {"method": "Perturbation theory in r²SCAN+rVV10 by our DFT code, on a shifted 2×2×2 mesh, with the ions' part from the harmonic modes at Γ. One soft mode can dominate that part in a cell.", "known_error": "These weren't themselves checked against measurements. In 356 oxide cells both constants were a median 2% above those of a method in VASP, whose static constant erred by about 25% against measured oxides. That one was 1.6 to 1.8 times too high for five of nine films with much La or Zr, and only 0.4 to 0.6 of the four highest measured constants, those of Nb₂O₅, SrTa₂O₆, LaLuO₃ and a bismuth borate.", "electronic_dielectric_constant": 3.42, "static_dielectric_constant": 6.8, "mean_born_charges_e": {"N": -2.28, "O": -1.92, "Si": 3.24}}, "run_times": ["r²SCAN+rVV10 relaxation, perturbation theory with a field and Allen–Feldman sums in our DFT code (100 atoms): 253 s on 16 vCPUs (AMD EPYC)."]}